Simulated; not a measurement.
{"formula": "HfZrTiAg", "space_group": "P4mm", "property": "electric field gradients and quadrupole couplings", "method": {"name": "r²SCAN", "program": "dft", "known_error": "In our tests on 74 crystals, 83 quadrupole couplings of various elements lay typically 10% from the measured ones, and within 25% four times in five, though small ones can be far off."}, "notes": ["The gradients are for atoms at rest. Vzz is the tensor's principal value of largest size. A coupling is the size of eQVzz/h, for the isotope's tabulated quadrupole moment Q (Stone, IAEA, INDC(NDS)-0833, 2021).", "Spin–orbit coupling is left out, which can move the gradients at and beside Hf. In our tests it moved some heavy elements' by next to nothing, and Bi's in Bi₂Se₃ by over half."], "caution": "Some of these results are doubtful; see the notes after them.", "structure": {"cell": {"a": 3.094, "c": 8.274}, "sites": [["Hf", "1a", 0, 0, 0], ["Zr", "1a", 0, 0, 0.4926], ["Ti", "1b", 0.5, 0.5, 0.2397], ["Ag", "1b", 0.5, 0.5, 0.752]], "relaxed_in": "r²SCAN", "starting_structure": "a calculated one from the Alexandria database"}, "values": {"sites": {"Hf": {"Vzz_1e21_V_per_m2": 5.98, "asymmetry": 0.0, "isotope": "177Hf", "quadrupole_coupling_size_MHz": 488, "highest_NQR_line_MHz": 104}, "Zr": {"Vzz_1e21_V_per_m2": -2.07, "asymmetry": 0.0, "isotope": "91Zr", "quadrupole_coupling_size_MHz": 8.82, "highest_NQR_line_MHz": 2.65}, "Ti": {"Vzz_1e21_V_per_m2": 0.19, "asymmetry": 0.0, "Vzz_axis": "along c", "isotope": "49Ti", "quadrupole_coupling_size_MHz": 1.14, "highest_NQR_line_MHz": 0.244}, "Ag": {"Vzz_1e21_V_per_m2": -4.53, "asymmetry": 0.0}}}, "ground_state": {"method": "r²SCAN", "program": "dft", "energy_above_hull_meV_per_atom": 40, "magnetic_order": "none"}, "notes_on_the_results": {"notes": ["At Ti, a coarser mesh of k-points changes the gradient by 6%.", "At Hf, Zr and Ag, a coarser mesh of k-points may change the gradient by up to a quarter, or by 0.04 × 10²¹ V/m² where it is small."]}, "run_times": {"this_property": ["r²SCAN single point with electric field gradients (4 atoms, 12,960 k-points): 33 s on 16 vCPUs (AMD EPYC).", "r²SCAN single point with electric field gradients (4 atoms, 4,732 k-points): 46 s on 4 vCPUs (AMD EPYC).", "Together these used 12 vCPU-minutes."]}}